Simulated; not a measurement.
{"formula": "CsBaNbSe4", "space_group": "P2_1/m", "property": "refractive index and optical absorption", "method": {"name": "r²SCAN+rVV10 by independent particles, moved to HSE06's gap, without excitons, local fields, phonons or spin–orbit coupling", "program": "dft", "known_error": "In our tests on 54 crystals with direct gaps over 1.2 eV, it missed the refractive index measured below the gap by 3% on average, while Abbe numbers were about a quarter too high, and absorption near the edge was often only half the measured."}, "notes": ["The onsets share the error of HSE06's gap. In our tests on 150 semiconductors to which it gave 1 to 4 eV, HSE06 missed the measured gap by 0.3 eV on average, and was up to about 1 eV too narrow in ionic ones.", "Coordinates of k are in the reciprocal axes of the conventional cell.", "The remaining notes are on the crystal's structure and ground state.", "The gap in r²SCAN+rVV10 is typically 20 to 30% too narrow, by our tests."], "values": {"refractive_index_at_long_wavelengths": 2.34, "electronic_permittivity": 5.47, "refractive_index_at_589_nm": 2.56, "refractive_index_at_589_nm_by_polarisation": {"at 34° from c": 2.46, "along b": 2.6, "at 14° from a": 2.62}, "birefringence_at_long_wavelengths": 0.105, "birefringence_at_589_nm": 0.156, "abbe_number": null, "onset_of_direct_absorption_at_1_per_μm_eV": 2.71, "onset_above_band_gap_eV": 0.18, "onset_of_direct_absorption_at_10_per_μm_eV": 2.99, "direct_absorption_at_589_nm_per_μm": 0, "efficiency_of_an_ideal_solar_cell_0.5_μm_thick_by_direct_absorption_percent": 8.0}, "structure": {"cell": {"a": 7.038, "b": 7.274, "c": 10.139, "beta": 110.01}, "sites": [["Cs", "2e", 0.179, 0.25, 0.4148], ["Ba", "2e", 0.2822, 0.25, 0.968], ["Nb", "2e", 0.6794, 0.25, 0.7971], ["Se", "2e", 0.8618, 0.25, 0.0463], ["Se", "2e", 0.9034, 0.25, 0.6657], ["Se", "4f", 0.4596, 0.5109, 0.7454]], "relaxed_in": "r²SCAN+rVV10", "starting_structure": "a calculated one from the Alexandria database"}, "ground_state": {"method": "r²SCAN+rVV10", "program": "dft", "energy_above_hull_meV_per_atom": 0, "magnetic_order": "none"}, "notes_on_the_results": {"notes": ["Every transition is moved up by 0.50 eV, which makes the least direct gap 2.65 eV, as in HSE06. The band gap in HSE06 is 2.53 eV, and without phonons nothing is absorbed between the two.", "The transition across r²SCAN+rVV10's least direct gap, at a point near k = (0.27, 0, −0.19), is weak: its Kane energy 2|p|²/m is 0.02 eV, as a mean over polarisations. The first transition at that point whose mean Kane energy is 1 eV or more lies 0.79 eV higher.", "Some polarisation reaches 1 per μm at 2.68 eV, and at 3.00 eV all of them do, a spread of 0.32 eV. The first polarisation lies along b and the last at 54° from a, 90° apart.", "Up to 10 eV, the mean ε₂, smoothed by 0.1 eV, has peaks of 6.5 at 4.6 eV and 5.5 at 6.2 eV.", "The mean index rises by 0.2557 from 656 to 486 nm, for an Abbe number of 6.1, which doesn't count, since the crystal absorbs at or near those wavelengths.", "Sunlight (AM1.5G) offers 5.9 mA/cm² above the band gap of 2.53 eV, of which a film 500 nm thick on a mirror, with no reflection at its front, absorbs 3.9 by direct transitions. With only the radiative loss of a perfect absorber with that gap, a film's efficiency would be 8.0%."]}, "run_times": {"this_property": ["HSE06 single point with band energies (14 atoms, 24 k-points, bands at 5 k-points): 28 s on 32 vCPUs (AMD EPYC).", "r²SCAN+rVV10 single point with independent-particle optics (14 atoms, 36 k-points, 200 bands, k·p interpolation between the k-points): 2.8 min on 4 vCPUs (Intel Xeon).", "r²SCAN+rVV10 single point with independent-particle optics (14 atoms, 36 k-points, 1 k-point for the optics, 49 empty bands): 87 s on 4 vCPUs (Intel Xeon).", "Together these used 32 vCPU-minutes."]}}